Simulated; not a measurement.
{"formula": "MnCrAsO6", "space_group": "P4_2nm", "property": "shifts of the vibrations at Γ with pressure", "method": {"name": "harmonic modes at Γ, from force constants by displacements in r²SCAN+U, in cells with 2% less and more volume, with the shape and atoms relaxed, in the same magnetic order", "program": "The DFT code, with our own scripts for the modes and their slopes", "known_error": "We haven't tested a magnet's slopes against measurement, but in 14 insulators without moments, half of 62 measured slopes, all under 10 cm⁻¹ per GPa, were met within 0.4."}, "notes": ["A Grüneisen parameter is −d ln ν/d ln V, and a slope is that times the frequency over the bulk modulus, both at zero pressure and 0 K.", "In our tests, two codes' Grüneisen parameters differed by up to 0.15 for lines above 170 cm⁻¹, and mostly by up to 0.4 for those from 90 to 150, and none under 90 was compared. For a line near 90 cm⁻¹ that pressure softens fast, they were −5.9 and −4.4.", "Polar modes are taken at their transverse frequencies.", "The remaining notes are on the crystal's structure and ground state.", "In our tests on oxides, the gap in r²SCAN with a U missed measured ones by 0.5 eV on average, and was about as often too wide as too narrow.", "r²SCAN+U can choose the wrong magnetic order, or give one to a crystal that really has none."], "structure": {"cell": {"a": 4.422, "c": 8.652}, "sites": [["Mn", "2a", 0, 0, 0], ["Cr", "2a", 0, 0, 0.3294], ["As", "2a", 0, 0, 0.6639], ["O", "4c", 0.1861, 0.1861, 0.8267], ["O", "4c", 0.1942, 0.1942, 0.5061], ["O", "4c", 0.2041, 0.2041, 0.1601]], "relaxed_in": "r²SCAN+U (U = 1.7 eV on Mn and 1 eV on Cr)", "starting_structure": "a calculated one from the Alexandria database"}, "values": {"highest_mode_slope_cm-1_per_GPa": 5.0, "highest_mode_gruneisen_parameter": 1.46, "least_gruneisen_parameter_of_modes_from_50_cm-1": -4.6, "modes": [{"frequency_cm-1": 132, "symmetry": "B1", "allowed_in": "Raman", "gruneisen_parameter": -4.6, "slope_cm-1_per_GPa": -2.5, "kinetic_energy_and_motion": "O 100%"}, {"frequency_cm-1": 167, "symmetry": "E", "allowed_in": "Raman and infrared", "gruneisen_parameter": 1.0, "slope_cm-1_per_GPa": 0.7, "kinetic_energy_and_motion": "As 61%, Mn 17%, O 16%"}, {"frequency_cm-1": 214, "symmetry": "E", "allowed_in": "Raman and infrared", "gruneisen_parameter": 0.93, "slope_cm-1_per_GPa": 0.8, "kinetic_energy_and_motion": "Cr 51%, Mn 31%, O 17%"}, {"frequency_cm-1": 235, "symmetry": "A2", "allowed_in": "neither Raman nor infrared", "gruneisen_parameter": -0.23, "slope_cm-1_per_GPa": -0.2, "kinetic_energy_and_motion": "O 100%"}, {"frequency_cm-1": 242, "symmetry": "B2", "allowed_in": "Raman", "gruneisen_parameter": 0.82, "slope_cm-1_per_GPa": 0.8, "kinetic_energy_and_motion": "As 45%, Cr 24%, Mn 21%"}, {"frequency_cm-1": 294, "symmetry": "A2", "allowed_in": "neither Raman nor infrared", "gruneisen_parameter": 0.2, "slope_cm-1_per_GPa": 0.2, "kinetic_energy_and_motion": "O 100%"}, {"frequency_cm-1": 300, "symmetry": "E", "allowed_in": "Raman and infrared", "gruneisen_parameter": 1.09, "slope_cm-1_per_GPa": 1.4, "kinetic_energy_and_motion": "O 42%, Cr 34%, As 17%"}, {"frequency_cm-1": 314, "symmetry": "E", "allowed_in": "Raman and infrared", "gruneisen_parameter": 0.37, "slope_cm-1_per_GPa": 0.5, "kinetic_energy_and_motion": "O 74%"}, {"frequency_cm-1": 327, "symmetry": "E", "allowed_in": "Raman and infrared", "gruneisen_parameter": 1.56, "slope_cm-1_per_GPa": 2.1, "kinetic_energy_and_motion": "O 51%, As 44%"}, {"frequency_cm-1": 335, "symmetry": "B2", "allowed_in": "Raman", "gruneisen_parameter": 1.2, "slope_cm-1_per_GPa": 1.7, "kinetic_energy_and_motion": "As 34%, Cr 29%, O 28%"}, {"frequency_cm-1": 343, "symmetry": "B2", "allowed_in": "Raman", "gruneisen_parameter": 0.94, "slope_cm-1_per_GPa": 1.4, "kinetic_energy_and_motion": "Mn 46%, Cr 26%, O 26%"}, {"frequency_cm-1": 344, "symmetry": "E", "allowed_in": "Raman and infrared", "gruneisen_parameter": 1.48, "slope_cm-1_per_GPa": 2.1, "kinetic_energy_and_motion": "O 47%, Cr 30%, Mn 21%"}, {"frequency_cm-1": 349, "symmetry": "E", "allowed_in": "Raman and infrared", "gruneisen_parameter": 0.94, "slope_cm-1_per_GPa": 1.4, "kinetic_energy_and_motion": "O 54%, Mn 35%"}, {"frequency_cm-1": 364, "symmetry": "B1", "allowed_in": "Raman", "gruneisen_parameter": 0.79, "slope_cm-1_per_GPa": 1.2, "kinetic_energy_and_motion": "O 100%"}, {"frequency_cm-1": 386, "symmetry": "E", "allowed_in": "Raman and infrared", "gruneisen_parameter": 2.33, "slope_cm-1_per_GPa": 3.7, "kinetic_energy_and_motion": "Mn 37%, Cr 31%, As 25%"}, {"frequency_cm-1": 394, "symmetry": "A1", "allowed_in": "Raman and infrared", "gruneisen_parameter": 0.94, "slope_cm-1_per_GPa": 1.5, "kinetic_energy_and_motion": "Cr 60%, As 31%"}, {"frequency_cm-1": 410, "symmetry": "A1", "allowed_in": "Raman and infrared", "gruneisen_parameter": 0.91, "slope_cm-1_per_GPa": 1.6, "kinetic_energy_and_motion": "Mn 58%, As 35%"}, {"frequency_cm-1": 431, "symmetry": "B1", "allowed_in": "Raman", "gruneisen_parameter": 0.81, "slope_cm-1_per_GPa": 1.4, "kinetic_energy_and_motion": "O 100%"}, {"frequency_cm-1": 447, "symmetry": "A2", "allowed_in": "neither Raman nor infrared", "gruneisen_parameter": 0.89, "slope_cm-1_per_GPa": 1.7, "kinetic_energy_and_motion": "O 100%"}, {"frequency_cm-1": 530, "symmetry": "E", "allowed_in": "Raman and infrared", "gruneisen_parameter": 1.39, "slope_cm-1_per_GPa": 3.1, "kinetic_energy_and_motion": "O 96%"}, {"frequency_cm-1": 538, "symmetry": "A1", "allowed_in": "Raman and infrared", "gruneisen_parameter": 1.52, "slope_cm-1_per_GPa": 3.4, "kinetic_energy_and_motion": "O 69%; stretches Mn–O"}, {"frequency_cm-1": 542, "symmetry": "E", "allowed_in": "Raman and infrared", "gruneisen_parameter": 2.21, "slope_cm-1_per_GPa": 5.0, "kinetic_energy_and_motion": "O 92%; stretches Mn–O and As–O"}, {"frequency_cm-1": 576, "symmetry": "E", "allowed_in": "Raman and infrared", "gruneisen_parameter": 1.52, "slope_cm-1_per_GPa": 3.6, "kinetic_energy_and_motion": "O 93%; stretches As–O"}, {"frequency_cm-1": 587, "symmetry": "A1", "allowed_in": "Raman and infrared", "gruneisen_parameter": 1.53, "slope_cm-1_per_GPa": 3.7, "kinetic_energy_and_motion": "O 94%; stretches As–O"}, {"frequency_cm-1": 590, "symmetry": "E", "allowed_in": "Raman and infrared", "gruneisen_parameter": 1.63, "slope_cm-1_per_GPa": 4.0, "kinetic_energy_and_motion": "O 96%"}, {"frequency_cm-1": 597, "symmetry": "B2", "allowed_in": "Raman", "gruneisen_parameter": 1.45, "slope_cm-1_per_GPa": 3.6, "kinetic_energy_and_motion": "O 91%"}, {"frequency_cm-1": 607, "symmetry": "B2", "allowed_in": "Raman", "gruneisen_parameter": 1.78, "slope_cm-1_per_GPa": 4.5, "kinetic_energy_and_motion": "O 98%; stretches As–O"}, {"frequency_cm-1": 617, "symmetry": "E", "allowed_in": "Raman and infrared", "gruneisen_parameter": 1.66, "slope_cm-1_per_GPa": 4.3, "kinetic_energy_and_motion": "O 92%"}, {"frequency_cm-1": 636, "symmetry": "A1", "allowed_in": "Raman and infrared", "gruneisen_parameter": 1.23, "slope_cm-1_per_GPa": 3.2, "kinetic_energy_and_motion": "O 98%"}, {"frequency_cm-1": 665, "symmetry": "E", "allowed_in": "Raman and infrared", "gruneisen_parameter": 1.9, "slope_cm-1_per_GPa": 5.2, "kinetic_energy_and_motion": "O 87%; stretches As–O"}, {"frequency_cm-1": 677, "symmetry": "A1", "allowed_in": "Raman and infrared", "gruneisen_parameter": 1.6, "slope_cm-1_per_GPa": 4.5, "kinetic_energy_and_motion": "O 100%"}, {"frequency_cm-1": 705, "symmetry": "B2", "allowed_in": "Raman", "gruneisen_parameter": 1.0, "slope_cm-1_per_GPa": 2.9, "kinetic_energy_and_motion": "O 76%"}, {"frequency_cm-1": 730, "symmetry": "B2", "allowed_in": "Raman", "gruneisen_parameter": 1.32, "slope_cm-1_per_GPa": 4.0, "kinetic_energy_and_motion": "O 77%; stretches Mn–O"}, {"frequency_cm-1": 774, "symmetry": "B2", "allowed_in": "Raman", "gruneisen_parameter": 1.62, "slope_cm-1_per_GPa": 5.2, "kinetic_energy_and_motion": "O 93%; stretches As–O and Mn–O"}, {"frequency_cm-1": 775, "symmetry": "A1", "allowed_in": "Raman and infrared", "gruneisen_parameter": 1.71, "slope_cm-1_per_GPa": 5.5, "kinetic_energy_and_motion": "O 99%; stretches Mn–O and As–O"}, {"frequency_cm-1": 804, "symmetry": "A1", "allowed_in": "Raman and infrared", "gruneisen_parameter": 1.41, "slope_cm-1_per_GPa": 4.7, "kinetic_energy_and_motion": "O 99%"}, {"frequency_cm-1": 823, "symmetry": "B2", "allowed_in": "Raman", "gruneisen_parameter": 1.46, "slope_cm-1_per_GPa": 5.0, "kinetic_energy_and_motion": "O 100%"}], "bulk_modulus_GPa": 240, "percent_change_of_axes_for_1_percent_of_volume": {"a": 0.38, "c": 0.24}}, "ground_state": {"method": "r²SCAN+U", "program": "dft", "energy_above_hull_meV_per_atom": 1, "magnetic_order": "ferrimagnetic"}, "notes_on_the_results": {"notes": ["A separate calculation of its harmonic spectrum, by frozen waves, found no imaginary mode at its own wavevectors."]}, "run_times": {"this_property": ["r²SCAN+U relaxation in a fixed cell, 5 runs (18 atoms, 216 k-points, spin-polarised): from 18 s (1 step) to 38 s (5 steps) on 16 vCPUs (AMD EPYC), summing to 2.4 min.", "r²SCAN+U finite-difference Γ-point phonons with their ground state, 3 runs (18 atoms, 128 k-points, spin-polarised): 6.1 to 7.6 min each on 16 vCPUs (Intel Xeon), summing to 21 min.", "Together these used 6.3 vCPU-hours."]}}